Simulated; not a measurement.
{"material": "amorphous BTaO₄ on monolayer WS₂", "family": "amorphous insulators on monolayer channels", "design": {"channel": "WS2", "host": "Ta", "guest": "B", "share": 0.5, "nitrogen": 0}, "what": "one periodic stack of amorphous BTaO₄ and monolayer WS₂, with two interfaces", "formula": "Ta20W12B20H8O84S24", "method": "A stack is periodic, with one perfect trigonal prismatic sheet of 12 formula units between the two faces of a film of the insulator. The film was melted and quenched alone by the learned potential PET-MAD, with every mass set to 25 u, and four hydrogens on each face, which extra anions balance (two H₂O in an oxide). Restraints kept it within 21 Å, the anions apart, and each hydrogen on an anion near its face. That potential, with D3's dispersion, laid the sheet on the film and set the stack's height. Then r²SCAN+rVV10 relaxed its atoms for up to about eight steps at Γ, and r²SCAN at one other k-point lined up the sheet and the film's middle by the potentials at their atoms. The insulator's edges are medians over 6 cells of the glass alone, which PET-MAD quenched and r²SCAN relaxed. They are from PBE0 with 1/ε∞ of exact exchange, in one snapshot of PET-MAD's zero-point and 300 K vibrations. The sheet is cut from the 2H crystal, as r²SCAN+rVV10 relaxes that. Its edges are the free sheet's in HSE06, each moved as spin–orbit coupling moves r²SCAN's. The code is our DFT code, but for the crystal, the spin–orbit shifts and the glass's ε∞, which are VASP's.", "check_against_measurements": {"summary": "This method failed its check, against 20 barriers for holes by photoemission on MoS₂ and WS₂ of one or more layers. A change of insulator was 1.31 eV off (root mean square), where 0.5 was allowed and predicting no change gives 1.28. The values were 1.0 eV off, and the worst, one each of TiO₂ and ZnO, 2.5 eV. Three changes of channel on silica were 0.95 eV off, against 0.57. Six conduction edges by internal photoemission were from 0.4 eV too low to 1.4 eV too high. These figures are from before hydrogen was tethered to the anions in the melt. The channel's gap, which the barrier for electrons subtracts, is unchecked, as are the density, the permittivity and the bonds.", "properties": {}}, "caveats": ["The barriers rest on the dipoles of the film's faces, which the potential and the assumed amount of hydrogen set, and the standard errors leave that out. The potential feels no long-range field, and nothing keeps a film unpolarised. So a stack's barriers are for the film's middle, between faces whose own can differ by 2 eV. An insulator that is grown on a sheet may meet it quite differently, and its screening of the sheet's gap isn't included.", "A stack has a gap if r²SCAN gives it over 0.3 eV at its one k-point. The others are averaged in, and the mean is unsound if they are the majority.", "By our own rule, a cell is partly crystallised if its cations' strongest Bragg peak is over half a perfect crystal's. Glassy ones have 0.15 to 0.4 of it, and some lie between.", "The hybrid's gaps of these glasses can miss those of real films by about 2 eV either way. Silica's is 9.9 eV against a measured 8.9 (Afanas'ev and Stesmans, 2000).", "The quick quench leaves defects in some films, such as molecules of water, or silicon with under four anions."], "this_stack": {"electron_barrier_ev": 0.776, "hole_barrier_ev": 3.656, "r2scan_gap_at_one_k_point_ev": 2.149}, "mean_of_all_stacks": {"electron_barrier_ev": 1.041, "hole_barrier_ev": 3.39, "percent_with_a_gap": 100.0}, "partly_crystallised": false, "strongest_bragg_peak_of_the_cations": 0.183, "closest_pair_across_without_hydrogen": {"atoms": "S–O", "angstrom": 3.05}, "hydrogens_on_no_anion": 0, "oxygens_with_two_or_more_hydrogens": 1, "quench_ps": 15.0, "structure_from_learned_potential": {"lattice_angstrom": [[10.97, 0.0, 0.0], [-5.485, 9.5, 0.0], [0.0, 0.0, 26.423]], "sites_fractional": [["W", 0.1576, 0.6662, 0.0629], ["S", 0.823, 0.3323, 0.0047], ["S", 0.8244, 0.3323, 0.1228], ["W", 0.3241, 0.9986, 0.0636], ["S", 0.9898, 0.665, 0.0043], ["S", 0.9915, 0.6654, 0.1225], ["W", 0.1574, 0.1645, 0.0636], ["S", 0.8241, 0.832, 0.0045], ["S", 0.8239, 0.832, 0.1227], ["W", 0.3239, 0.4982, 0.0629], ["S", 0.9913, 0.1643, 0.0047], ["S", 0.9913, 0.1663, 0.1227], ["W", 0.4914, 0.8329, 0.0634], ["S", 0.1567, 0.498, 0.004], ["S", 0.1561, 0.4993, 0.1212], ["W", 0.4905, 0.3318, 0.0635], ["S", 0.1572, 0.9979, 0.0047], ["S", 0.1576, 0.9987, 0.1229], ["W", 0.6573, 0.665, 0.0637], ["S", 0.3233, 0.3309, 0.0041], ["S", 0.3236, 0.3324, 0.1223], ["W", 0.824, 0.9987, 0.0636], ["S", 0.4909, 0.6656, 0.0043], ["S", 0.4896, 0.6653, 0.1223], ["W", 0.6572, 0.1653, 0.0636], ["S", 0.3248, 0.8326, 0.0041], ["S", 0.3241, 0.8316, 0.1224], ["W", 0.8236, 0.4984, 0.0639], ["S", 0.4905, 0.1653, 0.0043], ["S", 0.4908, 0.1656, 0.1228], ["W", 0.9908, 0.8319, 0.0636], ["S", 0.6576, 0.4985, 0.0046], ["S", 0.6573, 0.4986, 0.1229], ["W", 0.9895, 0.331, 0.0632], ["S", 0.6582, 0.9995, 0.0042], ["S", 0.6574, 0.9989, 0.1228], ["O", 0.7936, 0.808, 0.6179], ["O", 0.0961, 0.5107, 0.3986], ["O", 0.3579, 0.6719, 0.4647], ["O", 0.5864, 0.0387, 0.5964], ["Ta", 0.5181, 0.2096, 0.7746], ["O", 0.5378, 0.8545, 0.7945], ["O", 0.5081, 0.9392, 0.6967], ["O", 0.2384, 0.0881, 0.6699], ["B", 0.7934, 0.8554, 0.4532], ["B", 0.1928, 0.7068, 0.718], ["Ta", 0.7141, 0.0137, 0.8055], ["O", 0.9991, 0.0194, 0.6745], ["B", 0.0178, 0.3632, 0.8002], ["Ta", 0.9771, 0.3544, 0.4459], ["O", 0.9296, 0.4483, 0.6628], ["O", 0.9875, 0.4997, 0.4907], ["O", 0.7825, 0.5806, 0.4804], ["O", 0.3253, 0.2866, 0.4936], ["O", 0.4817, 0.206, 0.6159], ["O", 0.2512, 0.3296, 0.8292], ["O", 0.601, 0.013, 0.3513], ["O", 0.8577, 0.4904, 0.8593], ["O", 0.0763, 0.9256, 0.6103], ["O", 0.3521, 0.3275, 0.6], ["O", 0.3993, 0.6995, 0.3794], ["Ta", 0.0344, 0.9338, 0.3649], ["Ta", 0.4642, 0.0343, 0.6472], ["O", 0.0554, 0.4886, 0.8228], ["O", 0.7728, 0.035, 0.6379], ["O", 0.1397, 0.8538, 0.4061], ["O", 0.1891, 0.0937, 0.8972], ["Ta", 0.2437, 0.1529, 0.8359], ["Ta", 0.9287, 0.8585, 0.8003], ["O", 0.8471, 0.5756, 0.3965], ["O", 0.6492, 0.4918, 0.8782], ["O", 0.0881, 0.823, 0.7978], ["B", 0.9351, 0.5571, 0.6899], ["O", 0.9609, 0.5003, 0.2279], ["B", 0.9325, 0.4294, 0.6119], ["O", 0.2004, 0.0239, 0.3319], ["Ta", 0.9068, 0.8814, 0.562], ["Ta", 0.3877, 0.2852, 0.6692], ["O", 0.1543, 0.3399, 0.4273], ["O", 0.2459, 0.5744, 0.5418], ["B", 0.2234, 0.8892, 0.7832], ["Ta", 0.2726, 0.2422, 0.4271], ["B", 0.2972, 0.6847, 0.5089], ["O", 0.5685, 0.9723, 0.245], ["B", 0.1366, 0.551, 0.5733], ["O", 0.2476, 0.4553, 0.2254], ["O", 0.4044, 0.8905, 0.4246], ["O", 0.0578, 0.6673, 0.708], ["O", 0.7889, 0.0259, 0.7395], ["O", 0.6597, 0.3969, 0.7587], ["B", 0.8899, 0.6178, 0.348], ["O", 0.9904, 0.2432, 0.499], ["O", 0.915, 0.2368, 0.8209], ["O", 0.8282, 0.418, 0.5802], ["B", 0.2864, 0.5376, 0.2671], ["O", 0.2699, 0.8148, 0.7535], ["O", 0.8781, 0.5106, 0.3162], ["O", 0.8418, 0.6971, 0.8451], ["Ta", 0.4925, 0.8627, 0.2979], ["O", 0.4645, 0.2465, 0.8436], ["O", 0.2753, 0.6603, 0.6972], ["O", 0.3715, 0.4066, 0.3847], ["O", 0.7847, 0.8451, 0.5046], ["O", 0.0084, 0.8029, 0.5299], ["O", 0.3667, 0.277, 0.7528], ["Ta", 0.4073, 0.2403, 0.5508], ["O", 0.9831, 0.0771, 0.5573], ["Ta", 0.7798, 0.0399, 0.3636], ["O", 0.109, 0.6565, 0.5858], ["O", 0.5883, 0.33, 0.5237], ["O", 0.7735, 0.2877, 0.4629], ["O", 0.0452, 0.4203, 0.5919], ["O", 0.802, 0.1376, 0.5556], ["O", 0.6318, 0.1376, 0.7888], ["O", 0.4801, 0.1614, 0.7049], ["Ta", 0.3171, 0.9665, 0.3811], ["O", 0.8836, 0.2197, 0.3905], ["B", 0.7865, 0.5628, 0.8602], ["O", 0.7381, 0.0963, 0.8751], ["O", 0.9251, 0.0058, 0.3366], ["O", 0.658, 0.8394, 0.321], ["Ta", 0.4597, 0.764, 0.7303], ["O", 0.9468, 0.2907, 0.9105], ["B", 0.001, 0.5444, 0.8563], ["O", 0.8481, 0.8131, 0.7378], ["Ta", 0.8003, 0.9163, 0.684], ["O", 0.2876, 0.8019, 0.5168], ["O", 0.3174, 0.0275, 0.7965], ["O", 0.295, 0.8931, 0.6254], ["B", 0.8657, 0.211, 0.8716], ["O", 0.9359, 0.7483, 0.3307], ["O", 0.5734, 0.4412, 0.6824], ["O", 0.8088, 0.9205, 0.8304], ["B", 0.3929, 0.7631, 0.4241], ["O", 0.3394, 0.8874, 0.3206], ["O", 0.0968, 0.6497, 0.886], ["B", 0.928, 0.1572, 0.5382], ["O", 0.3846, 0.6763, 0.2679], ["Ta", 0.2579, 0.5001, 0.3799], ["O", 0.8463, 0.7808, 0.4257], ["O", 0.2985, 0.0454, 0.5407], ["O", 0.6015, 0.76, 0.6948], ["O", 0.0742, 0.0511, 0.7975], ["O", 0.814, 0.1446, 0.2883], ["O", 0.2188, 0.4672, 0.3114], ["B", 0.7235, 0.0697, 0.5969], ["O", 0.0972, 0.0734, 0.4205], ["B", 0.9228, 0.5082, 0.2706], ["O", 0.2791, 0.3719, 0.6867], ["Ta", 0.7902, 0.4226, 0.5092], ["O", 0.0871, 0.3614, 0.7582], ["O", 0.4036, 0.5829, 0.7665], ["B", 0.8269, 0.6462, 0.4353], ["O", 0.7572, 0.9365, 0.4259], ["B", 0.1059, 0.0115, 0.6524], ["B", 0.6831, 0.468, 0.7129], ["Ta", 0.1823, 0.8479, 0.5626], ["O", 0.3797, 0.1516, 0.4081], ["Ta", 0.2764, 0.3953, 0.7582], ["O", 0.8174, 0.5631, 0.7003], ["H", 0.8985, 0.1682, 0.2697], ["H", 0.7046, 0.7986, 0.3028], ["H", 0.2843, 0.5094, 0.1948], ["H", 0.7305, 0.0934, 0.2653], ["H", 0.0442, 0.3529, 0.9021], ["H", 0.6113, 0.5543, 0.878], ["H", 0.0573, 0.6899, 0.9086], ["H", 0.5288, 0.3371, 0.8608]]}, "structure_after_r2scan": {"lattice_angstrom": [[10.97, 0.0, 0.0], [-5.485, 9.5, 0.0], [0.0, 0.0, 26.423]], "sites_fractional": [["W", 0.1285, 0.6085, 0.0634], ["S", 0.7935, 0.2743, 0.0041], ["S", 0.7949, 0.2745, 0.1228], ["W", 0.2944, 0.9414, 0.0634], ["S", 0.9612, 0.6082, 0.0041], ["S", 0.9615, 0.6085, 0.1227], ["W", 0.1279, 0.108, 0.0629], ["S", 0.7949, 0.7747, 0.0036], ["S", 0.7948, 0.7752, 0.1225], ["W", 0.2945, 0.441, 0.0632], ["S", 0.9613, 0.1083, 0.0034], ["S", 0.9612, 0.1082, 0.1223], ["W", 0.4614, 0.7755, 0.0632], ["S", 0.1288, 0.4422, 0.0041], ["S", 0.1274, 0.4411, 0.1225], ["W", 0.4611, 0.2746, 0.0633], ["S", 0.1282, 0.9412, 0.0038], ["S", 0.1278, 0.9418, 0.1227], ["W", 0.6286, 0.608, 0.0631], ["S", 0.2949, 0.2749, 0.0036], ["S", 0.2942, 0.2741, 0.1225], ["W", 0.7945, 0.9416, 0.0629], ["S", 0.4616, 0.6083, 0.0039], ["S", 0.4618, 0.6087, 0.1221], ["W", 0.6277, 0.1079, 0.0634], ["S", 0.2947, 0.7753, 0.0039], ["S", 0.2948, 0.7749, 0.123], ["W", 0.7944, 0.441, 0.0635], ["S", 0.4611, 0.1079, 0.0039], ["S", 0.4612, 0.1082, 0.1228], ["W", 0.9616, 0.7753, 0.0633], ["S", 0.6282, 0.441, 0.004], ["S", 0.6278, 0.4412, 0.1227], ["W", 0.9611, 0.2748, 0.063], ["S", 0.6277, 0.9417, 0.0037], ["S", 0.6284, 0.9414, 0.1226], ["O", 0.8055, 0.8355, 0.6161], ["O", 0.1108, 0.5274, 0.3964], ["O", 0.3648, 0.6853, 0.4688], ["O", 0.5904, 0.0521, 0.595], ["Ta", 0.5124, 0.2112, 0.7782], ["O", 0.5458, 0.8681, 0.7939], ["O", 0.5165, 0.9555, 0.6965], ["O", 0.2521, 0.1194, 0.6671], ["B", 0.8076, 0.8814, 0.4515], ["B", 0.2036, 0.7243, 0.7147], ["Ta", 0.7238, 0.0268, 0.8055], ["O", 0.0114, 0.0498, 0.6731], ["B", 0.0142, 0.3738, 0.7949], ["Ta", 0.9863, 0.3733, 0.4427], ["O", 0.9026, 0.4663, 0.661], ["O", 0.999, 0.5212, 0.4877], ["O", 0.7957, 0.6089, 0.479], ["O", 0.3237, 0.2968, 0.4974], ["O", 0.5025, 0.2315, 0.618], ["O", 0.2471, 0.3378, 0.8276], ["O", 0.6031, 0.0247, 0.3525], ["O", 0.8425, 0.4931, 0.8624], ["O", 0.0875, 0.9524, 0.6097], ["O", 0.3866, 0.3652, 0.6016], ["O", 0.4093, 0.7084, 0.3828], ["Ta", 0.0442, 0.9553, 0.3648], ["Ta", 0.4744, 0.0529, 0.6476], ["O", 0.0269, 0.4949, 0.8131], ["O", 0.7821, 0.0631, 0.6373], ["O", 0.1461, 0.8686, 0.4058], ["O", 0.1667, 0.0947, 0.8954], ["Ta", 0.2353, 0.1592, 0.8361], ["Ta", 0.9288, 0.8607, 0.7956], ["O", 0.8598, 0.5996, 0.3955], ["O", 0.6356, 0.502, 0.8768], ["O", 0.0881, 0.8252, 0.7968], ["B", 0.9384, 0.5744, 0.6941], ["O", 0.0236, 0.5081, 0.2408], ["B", 0.93, 0.4515, 0.6117], ["O", 0.2145, 0.0488, 0.3344], ["Ta", 0.9208, 0.9094, 0.5607], ["Ta", 0.4111, 0.311, 0.6712], ["O", 0.1567, 0.3475, 0.4239], ["O", 0.2507, 0.5929, 0.5463], ["B", 0.2235, 0.8959, 0.7826], ["Ta", 0.278, 0.253, 0.4304], ["B", 0.3055, 0.7021, 0.5126], ["O", 0.5681, 0.9879, 0.2463], ["B", 0.1414, 0.5729, 0.577], ["O", 0.3006, 0.4661, 0.2266], ["O", 0.4065, 0.898, 0.4257], ["O", 0.0713, 0.6856, 0.7011], ["O", 0.799, 0.0481, 0.7386], ["O", 0.6522, 0.4032, 0.7706], ["B", 0.9063, 0.6421, 0.347], ["O", 0.9997, 0.2685, 0.4983], ["O", 0.924, 0.2453, 0.8182], ["O", 0.8339, 0.4369, 0.5758], ["B", 0.3118, 0.546, 0.2669], ["O", 0.2757, 0.8288, 0.7519], ["O", 0.8983, 0.5353, 0.3162], ["O", 0.8246, 0.6896, 0.8336], ["Ta", 0.4951, 0.8755, 0.2983], ["O", 0.454, 0.2488, 0.8466], ["O", 0.2883, 0.6783, 0.6954], ["O", 0.384, 0.4192, 0.3891], ["O", 0.8002, 0.8716, 0.5028], ["O", 0.026, 0.8336, 0.5285], ["O", 0.3718, 0.2906, 0.7526], ["Ta", 0.4258, 0.2664, 0.5524], ["O", 0.9954, 0.1048, 0.5569], ["Ta", 0.7865, 0.0589, 0.3613], ["O", 0.1123, 0.6791, 0.5866], ["O", 0.5986, 0.3541, 0.5205], ["O", 0.783, 0.3113, 0.4593], ["O", 0.0486, 0.445, 0.5974], ["O", 0.8075, 0.1564, 0.5536], ["O", 0.6294, 0.1427, 0.7913], ["O", 0.4874, 0.1758, 0.7069], ["Ta", 0.3245, 0.9797, 0.3827], ["O", 0.8894, 0.24, 0.3874], ["B", 0.7705, 0.5634, 0.8566], ["O", 0.7536, 0.108, 0.8746], ["O", 0.9367, 0.0279, 0.3359], ["O", 0.6672, 0.8585, 0.3199], ["Ta", 0.4715, 0.7795, 0.7296], ["O", 0.9648, 0.3059, 0.9076], ["B", 0.9831, 0.5399, 0.8545], ["O", 0.8605, 0.8323, 0.7313], ["Ta", 0.8118, 0.9429, 0.6825], ["O", 0.3002, 0.8222, 0.52], ["O", 0.3137, 0.0343, 0.7971], ["O", 0.3017, 0.9125, 0.6285], ["B", 0.8815, 0.223, 0.87], ["O", 0.9504, 0.7721, 0.3296], ["O", 0.5994, 0.4589, 0.6898], ["O", 0.8135, 0.9269, 0.8271], ["B", 0.3979, 0.7718, 0.4269], ["O", 0.34, 0.8955, 0.3219], ["O", 0.0862, 0.6275, 0.8865], ["B", 0.9363, 0.1806, 0.5371], ["O", 0.3958, 0.6883, 0.2696], ["Ta", 0.2707, 0.5095, 0.3783], ["O", 0.8605, 0.8069, 0.4235], ["O", 0.3194, 0.0692, 0.5445], ["O", 0.6143, 0.78, 0.6934], ["O", 0.076, 0.0547, 0.7933], ["O", 0.8126, 0.1564, 0.2863], ["O", 0.2364, 0.4721, 0.3101], ["B", 0.7297, 0.0901, 0.5953], ["O", 0.1013, 0.0842, 0.4234], ["B", 0.9643, 0.5257, 0.2768], ["O", 0.3017, 0.3995, 0.6862], ["Ta", 0.8026, 0.4474, 0.5051], ["O", 0.0929, 0.3774, 0.7547], ["O", 0.4095, 0.5978, 0.7669], ["B", 0.8407, 0.6725, 0.4336], ["O", 0.7682, 0.9598, 0.4243], ["B", 0.1183, 0.0419, 0.651], ["B", 0.6951, 0.4797, 0.7263], ["Ta", 0.1943, 0.8719, 0.564], ["O", 0.3842, 0.1616, 0.4135], ["Ta", 0.2819, 0.4102, 0.7574], ["O", 0.8359, 0.5733, 0.7231], ["H", 0.8973, 0.1912, 0.2665], ["H", 0.7165, 0.8252, 0.299], ["H", 0.3558, 0.5211, 0.198], ["H", 0.7272, 0.1068, 0.2638], ["H", 0.0619, 0.37, 0.8992], ["H", 0.5969, 0.5632, 0.8725], ["H", 0.0523, 0.6495, 0.917], ["H", 0.517, 0.3419, 0.8629]]}, "definitions": "The barrier for holes is the channel's valence edge less the insulator's, and that for electrons is the insulator's conduction edge less the channel's. By our own rule, the glass's valence edge passes over one filled level for every 20 anions, which in oxides usually puts it 0.2 to 0.7 eV under the highest, and with nitrogen can put it further. Its conduction edge passes over up to as many empty levels that are spread over fewer than ten atoms.", "run_times": ["r²SCAN and HSE06 on the channel in our DFT code, 2 runs (3 to 12 atoms): 22 to 28 s each on 16 vCPUs (AMD EPYC, Intel Xeon).", "melt, quench and vibrations of the glass with PET-MAD, 6 runs (108 atoms): 2,777 to 2,928 s each on 4 vCPUs (AMD EPYC).", "r²SCAN relaxation of the glass in our DFT code, 6 runs (108 atoms): 196 to 463 s each on 16 vCPUs (AMD EPYC).", "levels of the glass in our DFT code, once with HSE06 and twice with dielectric-dependent PBE0, 6 runs (108 atoms): 207 to 938 s each on 16 vCPUs (AMD EPYC).", "melt and quench of the film with PET-MAD, 16 runs (132 atoms): 1,993 to 2,353 s each on 4 vCPUs (AMD EPYC).", "relaxation of the sheet on the film with PET-MAD and D3, 16 runs (168 atoms): 502 to 789 s each on 4 vCPUs (AMD EPYC).", "r²SCAN+rVV10 relaxation of the stack in our DFT code, 16 runs (168 atoms): 70 to 147 s each on 16 vCPUs (AMD EPYC, Intel Xeon)."]}